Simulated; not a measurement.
{"formula": "C20H14O2", "space_group": "P-1", "property": "electric field gradients and quadrupole couplings", "method": {"name": "r²SCAN+rVV10", "program": "dft", "known_error": "In our tests on 74 crystals, 83 quadrupole couplings of various elements lay typically 10% from the measured ones, and within 25% four times in five, though small ones can be far off."}, "notes": ["The gradients are for atoms at rest. Vzz is the tensor's principal value of largest size. A coupling is the size of eQVzz/h, for the isotope's tabulated quadrupole moment Q (Stone, IAEA, INDC(NDS)-0833, 2021). A site's number counts its element's sites in the structure's order.", "Our tests had no ²H. Where water or a CH₃, NH₃ or NH₄ group turns, a measured coupling is an average, and can be far smaller.", "The remaining notes are on the crystal's structure and ground state.", "In a crystal of molecules, the gap in r²SCAN+rVV10 was typically 35 to 45% narrower than by G₀W₀ in our tests."], "values": {"sites": {"C1": {"Vzz_1e21_V_per_m2": 3.0, "asymmetry": 0.11}, "C2": {"Vzz_1e21_V_per_m2": 3.48, "asymmetry": 0.11}, "C3": {"Vzz_1e21_V_per_m2": 3.49, "asymmetry": 0.06}, "C4": {"Vzz_1e21_V_per_m2": 2.35, "asymmetry": 0.42}, "C5": {"Vzz_1e21_V_per_m2": 4.65, "asymmetry": 0.13}, "C6": {"Vzz_1e21_V_per_m2": 2.98, "asymmetry": 0.11}, "C7": {"Vzz_1e21_V_per_m2": 3.12, "asymmetry": 0.13}, "C8": {"Vzz_1e21_V_per_m2": 3.22, "asymmetry": 0.15}, "C9": {"Vzz_1e21_V_per_m2": 2.7, "asymmetry": 0.32}, "C10": {"Vzz_1e21_V_per_m2": 3.3, "asymmetry": 0.09}, "H1": {"Vzz_1e21_V_per_m2": 2.84, "asymmetry": 0.04, "isotope": "2H", "quadrupole_coupling_size_MHz": 0.196, "highest_NQR_line_MHz": 0.149}, "H2": {"Vzz_1e21_V_per_m2": 2.88, "asymmetry": 0.06, "isotope": "2H", "quadrupole_coupling_size_MHz": 0.199, "highest_NQR_line_MHz": 0.152}, "H3": {"Vzz_1e21_V_per_m2": 2.77, "asymmetry": 0.05, "isotope": "2H", "quadrupole_coupling_size_MHz": 0.191, "highest_NQR_line_MHz": 0.146}, "H4": {"Vzz_1e21_V_per_m2": 2.87, "asymmetry": 0.06, "isotope": "2H", "quadrupole_coupling_size_MHz": 0.199, "highest_NQR_line_MHz": 0.152}, "H5": {"Vzz_1e21_V_per_m2": 2.92, "asymmetry": 0.06, "isotope": "2H", "quadrupole_coupling_size_MHz": 0.202, "highest_NQR_line_MHz": 0.154}, "H6": {"Vzz_1e21_V_per_m2": 2.84, "asymmetry": 0.05, "isotope": "2H", "quadrupole_coupling_size_MHz": 0.196, "highest_NQR_line_MHz": 0.15}, "H7": {"Vzz_1e21_V_per_m2": 2.87, "asymmetry": 0.06, "isotope": "2H", "quadrupole_coupling_size_MHz": 0.198, "highest_NQR_line_MHz": 0.152}, "O": {"Vzz_1e21_V_per_m2": -18.0, "asymmetry": 0.25, "Vzz_axis": "at 90° to its shortest bond (to C)", "isotope": "17O", "quadrupole_coupling_size_MHz": 11.2, "highest_NQR_line_MHz": 3.3}}}, "structure": {"cell": {"a": 6.359, "b": 7.184, "c": 8.686, "alpha": 68.93, "beta": 82.37, "gamma": 63.92}, "sites": [["C", "2i", 0.0099, 0.1834, 0.1372], ["C", "2i", 0.0321, 0.2068, 0.2852], ["C", "2i", 0.1636, 0.213, 0.0104], ["C", "2i", 0.2087, 0.262, 0.3074], ["C", "2i", 0.2454, 0.2656, 0.4713], ["C", "2i", 0.3407, 0.2658, 0.0328], ["C", "2i", 0.3538, 0.589, 0.3617], ["C", "2i", 0.363, 0.2909, 0.1799], ["C", "2i", 0.3753, 0.3898, 0.4825], ["C", "2i", 0.4787, 0.6972, 0.3788], ["H", "2i", 0.0836, 0.8211, 0.6144], ["H", "2i", 0.1258, 0.862, 0.878], ["H", "2i", 0.1479, 0.1945, 0.8943], ["H", "2i", 0.2342, 0.6616, 0.2568], ["H", "2i", 0.4621, 0.2867, 0.9354], ["H", "2i", 0.463, 0.8519, 0.2863], ["H", "2i", 0.5051, 0.326, 0.1981], ["O", "2i", 0.1784, 0.1618, 0.5972]], "relaxed_in": "r²SCAN+rVV10", "starting_structure": "a measured one from the Crystallography Open Database"}, "ground_state": {"method": "r²SCAN+rVV10", "program": "dft", "energy_above_hull_meV_per_atom": 198, "magnetic_order": "none"}, "notes_on_the_results": {"notes": ["By Löwdin's projections, O's p orbital along the axis of Vzz holds 1.85 electrons, and the two across it 1.44 each on average. These counts move charge from anions to cations, so they compare only between sites with like neighbours, and to about 0.03 electron. In our tests such counts followed large changes of a gradient, but not always those of about 10%.", "The remaining notes are on the crystal's structure and ground state.", "Its volume ends 9% smaller than in the measured structure from which it began. The calculation leaves out thermal and zero-point expansion."]}, "run_times": {"this_property": ["r²SCAN+rVV10 single point with electric field gradients (36 atoms, 120 k-points): 12 s on 16 vCPUs (AMD EPYC).", "r²SCAN+rVV10 single point (36 atoms, 120 k-points): 17 s on 16 vCPUs (AMD EPYC).", "Together these used 7.7 vCPU-minutes."]}}